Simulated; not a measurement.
{"step": "Ru(cyclo[C(CH2)CHCHCHCH])(MeCp)* → Ru(MeCp)* + cyclo[C(CH2)CHCHCHCH]*", "abbreviations": {"MeCp": "methylcyclopentadienyl, C6H7"}, "face": "Ru(0001)", "about": "Part of a network of reactions for the thermal atomic layer deposition of Ru on itself. The slab was cut from the crystal at rev-vdW-DF2's lattice (a = 2.711, c = 4.276 Å), and is 6.4 Å thick, with its lowest 50% of atoms held. In rev-vdW-DF2's tests of this slab with Cl, CO and an adatom, a finer k-mesh than the energies' moved an energy of adsorption by up to 0.01 eV (0.5%), a wider cell (where the site was the same) by 0.01 eV (0.6%), and more held layers by 0.07 eV (3.3%), where the percentages are of those energies' mean size.", "method": "Plane-wave PAW DFT in our DFT code. rev-vdW-DF2 made the structures and vibrations, from starts that learned potentials proposed, and r²SCAN+rVV10, optB88-vdW and RPBE are single points on those structures. optB88-vdW is close kin to rev-vdW-DF2, so their agreement shows little, and RPBE has no dispersion, so it binds large fragments too weakly. A star marks what is adsorbed. Each fragment is alone in its cell on a clean face, where a film that grows is crowded and rough. Energies are electronic, with no zero-point energy unless they say so. The slab is Ru100, with its lowest 50 atoms held, in a cell of 1.59 nm² by 25 Å, with a dipole correction. Its k-mesh is 2×2 shifted for structures and 3×3 shifted for energies, which are extrapolated from a Gaussian smearing of 0.2 eV. Each energy had a search for lower electronic states. rev-vdW-DF2's also tested for a magnet, and the other methods have spin only where it found one. Wavenumbers are with the slab held still, so by the reduced mass the stretch of a bond to one of its atoms is too low, by up to about half where that atom is much the lighter. Reactants and products are each at their lowest found, and apart, from runs that aren't among those timed here. Atoms count as bonded within 1.22 times the sum of their covalent radii plus 0.1 Å, and hollows of different stacking aren't told apart.", "search": "The learned potential PET-MAD began 32 scans, and refined the lowest, which it also tried at 24 other places. Another learned potential climbed from 32 copies of the lowest tops. DFT tried 2 of the lowest paths, and a lower one may exist. Moves between sites and conformers are taken to be faster than the step. One calculator jumped between all these structures, which is the likely cause of any warning on its trajectory's energy.", "known_errors": ["Against 15 barriers of small molecules on Ru, Rh, Ir and NiAl, derived from measurements (three are those of functionals that match molecular beams, one of them RPBE), the mean absolute error was 0.41 eV (46% of the mean size) in rev-vdW-DF2, 0.50 (55%) in r²SCAN+rVV10, 0.35 (39%) in optB88-vdW and 0.16 (18%) in RPBE. On average rev-vdW-DF2 put the 7 from the gas 0.56 eV (77%) too low, the 5 splittings on the surface 0.29 eV (31%) too low and the 3 recombinations 0.28 eV (22%) too high. In rev-vdW-DF2, 29 differences between them of over 0.2 eV (0.87 on average) were 58% off, and 86% had the right sign. So rev-vdW-DF2 missed our pass mark (0.2 eV and 25%, with differences under 50% off and 85% right in sign). RPBE met it. Trends between faces are barely tested. No measured case had a halogen, a precursor or a large ligand, or was on Mo or a silicide.", "In all 26 whole reactions that were checked against tabulated enthalpies (of metal halides, carbonyls and RuO₄), all four methods put the way from the gaseous precursor to the film too far uphill, by a mean 1.6 to 1.9 eV a molecule (47% to 57% of the mean size). Their spread doesn't show this error, and how it's shared among the steps is unknown.", "A random 162 steps were searched again on PET-MAD alone, about three times as hard and from another seed. In rev-vdW-DF2 its top was over 0.1 eV lower (about 14% of a typical barrier) in 24, and that much higher in 11. Only 10 of the lower ones were converged saddles that lead to the products, and those were at most 0.5 eV lower.", "As a test of the program alone, VASP made r²SCAN+rVV10 single points on the same structures for 1099 steps of smaller fragments without spin. Its barriers differed from our DFT code's by a mean 0.004 eV (0.6% of their mean size), and by at most 0.03."], "outcome": "The top is a saddle that was converged on DFT's forces, with a negative curvature along its mode. DFT relaxations from its two sides gave the structures before and after it. Those could stop at 0.05 eV/Å, so either may be a shelf and no true minimum.", "top_above_the_reactants_eV": {"optB88-vdW": 0.0, "RPBE": 0.11}, "reaction_energy_eV": {"r²SCAN+rVV10": -0.92, "optB88-vdW": -0.96, "RPBE": -1.08, "signs": "agree"}, "rates": {"about": "By transition-state theory, at kT/h over the highest in free energy of the top and the two sides, with no tunnelling, diffusion or count of equivalent paths. Where two fragments meet, a constant is per site, and is to be multiplied by both coverages. The adsorbate's atoms vibrate harmonically on a rigid slab, with imaginary modes and those under 50 cm⁻¹ raised to that, which understates the entropy of what is loosely bound.", "°C": [200, 300, 400], "forward": {"rev-vdW-DF2_zero_point_change_to_the_top_eV": 0.0, "rev-vdW-DF2_prefactor_over_the_top_at_300_°C_per_s": "1.4e+13", "log10_rate_constant_per_s": {"rev-vdW-DF2": [12.6, 12.7, 12.8], "r²SCAN+rVV10": [12.6, 12.7, 12.8], "optB88-vdW": [13.0, 13.1, 13.1], "RPBE": [12.0, 12.2, 12.4], "range": [1.0, 0.9, 0.7], "range_without_RPBE": [0.4, 0.4, 0.3]}}, "backward": {"rev-vdW-DF2_zero_point_change_to_the_top_eV": -0.04, "rev-vdW-DF2_prefactor_over_the_top_at_300_°C_per_s": "1.7e+12", "log10_rate_constant_per_s": {"rev-vdW-DF2": [2.7, 4.4, 5.6], "r²SCAN+rVV10": [2.2, 4.0, 5.2], "optB88-vdW": [2.3, 4.0, 5.3], "RPBE": [-0.1, 2.1, 3.6], "range": [2.8, 2.3, 2.0], "range_without_RPBE": [0.5, 0.4, 0.4]}}}, "in_rev-vdW-DF2": {"apart": {"Ru(cyclo[C(CH2)CHCHCHCH])(MeCp)*": "Ru to 3 Ru; C to 1 Ru (×6)", "Ru(MeCp)*": "Ru to 3 Ru", "cyclo[C(CH2)CHCHCHCH]*": "C to 1 Ru (×5)"}, "along_the_path": {"before": {"eV_against_the_top_on_the_structures_mesh": -0.01, "parting_Ru1–C2_Å": 2.33, "bonded": "Ru to 3 Ru; C to 1 Ru (×6)"}, "top": {"eV_against_the_top_on_the_structures_mesh": 0.0, "parting_Ru1–C2_Å": 2.47, "bonded": "Ru to 3 Ru; C to 1 Ru (×5)"}, "after": {"eV_against_the_top_on_the_structures_mesh": -0.83, "parting_Ru1–C2_Å": 4.43, "bonded": "Ru to 3 Ru; C to 1 Ru (×5)"}}, "at_the_top": {"bonds_to_the_slab_Å": {"Ru1–Ru(s)": [2.48, 2.49, 2.72], "C2–Ru(s)": [2.29], "C6–Ru(s)": [2.15], "C8–Ru(s)": [2.32], "C10–Ru(s)": [2.29], "C12–Ru(s)": [2.15]}, "own_bonds_Å": {"Ru1–C2": 2.47, "C2–C5": 1.47, "C5–C6": 1.46, "C6–C8": 1.48, "C8–C10": 1.43, "C5–C12": 1.46, "C10–C12": 1.48, "Ru1–C18": 2.3, "C14–C18": 1.49, "Ru1–C19": 2.27, "C18–C19": 1.44, "Ru1–C21": 2.26, "C19–C21": 1.44, "Ru1–C23": 2.27, "C21–C23": 1.42, "Ru1–C25": 2.28, "C18–C25": 1.43, "C23–C25": 1.43}, "bader_charge_e": -0.35, "bader_charges_e": {"Ru1": 0.36, "C2": -0.22, "C5": -0.08, "C6": -0.13, "C8": -0.12, "C10": -0.12, "C12": -0.13, "C14": 0.04, "C18": -0.06, "C19": -0.13, "C21": -0.09, "C23": -0.1, "C25": -0.11}, "work_function_eV": {"clean": 5.29, "with_it": 4.1}, "d_band_centre_of_the_bonded_atoms_when_clean_eV": -1.46, "largest_move_of_a_slab_atom_Å": 0.15, "wavenumbers_cm-1": "59i 49 58 71 76 88 94 123 147 158 179 281 285 291 296 319 324 333 378 389 541 557 579 605 609 613 681 732 740 750 782 786 802 817 847 858 862 874 905 944 951 955 970 995 1003 1020 1027 1045 1046 1154 1199 1204 1216 1269 1306 1315 1316 1352 1361 1367 1369 1394 1404 1424 1457 2884 2947 2954 3007 3011 3032 3053 3058 3083 3097 3122 3132 3143", "structure_Å": "Ru1 0.00 0.00 1.98; C2 2.16 -1.13 2.40; H3 1.50 -1.76 3.01; H4 2.43 -0.19 2.90; C5 3.37 -1.88 2.09; C6 3.47 -3.34 2.11; H7 2.72 -3.95 2.62; C8 4.91 -3.67 2.18; H9 5.27 -4.62 2.59; C10 5.66 -2.46 2.18; H11 6.66 -2.37 2.61; C12 4.72 -1.32 2.11; H13 4.93 -0.38 2.62; C14 -0.30 3.07 3.51; H15 -0.74 3.55 4.40; H16 -0.72 3.58 2.62; H17 0.78 3.25 3.51; C18 -0.63 1.62 3.50; C19 -1.80 1.01 2.93; H20 -2.62 1.55 2.44; C21 -1.81 -0.38 3.28; H22 -2.58 -1.11 3.00; C23 -0.65 -0.64 4.06; H24 -0.37 -1.61 4.47; C25 0.08 0.58 4.18; H26 1.02 0.71 4.71; Ru(s) 0.42 1.48 0.03; Ru(s) 1.76 -0.98 0.15; Ru(s) -1.05 -1.07 0.01; Ru(s) 3.12 -3.37 -0.01; Ru(s) 5.84 -3.35 0.08; Ru(s) 4.51 -0.98 -0.01"}}, "notes": ["Whatever has over nine atoms other than H is in a wider cell than the rest. Each energy is taken against its own cell's clean slab."], "doubts": ["Some of these results are doubtful; see the notes after them."], "notes_on_the_results": {"doubts": ["Ru(cyclo[C(CH2)CHCHCHCH])(MeCp)* has a ring that lies on the slab, and holds its Ru by only one carbon, so it's well on the way to splitting."]}, "run_times": ["a search for a fragment's poses with the learned potential PET-MAD (126 atoms): 1,018 s on 16 vCPUs (AMD EPYC).", "a search for a step's saddles with the learned potential PET-MAD (126 atoms): 1,620 s on 16 vCPUs (AMD EPYC).", "rev-vdW-DF2 search for a saddle and its ends in our DFT code, with the learned potential PET-MAD choosing the steps (126 atoms): 1,875 s on 16 vCPUs (AMD EPYC).", "rev-vdW-DF2 relaxation of a slab in our DFT code (100 atoms): 82 s on 16 vCPUs (AMD EPYC).", "rev-vdW-DF2 single point on a slab in our DFT code, with a search for lower electronic states, 3 runs (100 to 126 atoms): 47 to 2,963 s each on 16 vCPUs (AMD EPYC, Intel Xeon).", "r²SCAN+rVV10 single point on a slab in our DFT code, with a search for lower electronic states, 2 runs (100 to 126 atoms): 266 to 414 s each on 16 vCPUs (AMD EPYC).", "optB88-vdW single point on a slab in our DFT code, with a search for lower electronic states, 2 runs (100 to 126 atoms): 78 to 166 s each on 16 vCPUs (AMD EPYC, Intel Xeon).", "RPBE single point on a slab in our DFT code, with a search for lower electronic states, 2 runs (100 to 126 atoms): 54 to 317 s each on 16 vCPUs (AMD EPYC, Intel Xeon).", "searches for saddles and their ends with a learned potential, and not DFT (126 atoms): 36 s on one shared H100.", "rev-vdW-DF2 force constants of an adsorbate by finite differences in our DFT code, 5 runs (126 atoms): 1,161 to 3,839 s each on 16 vCPUs (AMD EPYC, Intel Xeon)."]}